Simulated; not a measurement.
{"title": "A matched pair for the selective deposition of As-doped Si: AsH₃, with no inhibitor, on H-terminated SiGe and on SiO₂", "precursor": "AsH₃ [arsine]", "series": ["Selective deposition: AsH₃ [arsine], with no inhibitor, on two surfaces. The first is each member in turn, and the second is amorphous SiO₂ with 4.1 OH per nm²", "Selective deposition: each precursor, with no inhibitor, on two surfaces. The first is Si₀.₅Ge₀.₅(100)-(2×1), with one H on each dimer atom, and the second is amorphous SiO₂ with 4.1 OH per nm²"], "method": "Plane-wave PAW DFT, on periodic slabs. Learned potentials quenched any glass and proposed the poses and paths, and r²SCAN+rVV10 refined the lowest, so it gives the structures, bond lengths and charges. The other functionals' energies are single points on those structures, with hybrids only where the slab has a gap. A lower pose or path may exist, and only a few sorts of first reaction were searched.", "known_errors": "Such calculations failed our test of whether they predict a measured selectivity. A kinetic rule, which we fixed beforehand, turned their energies into a call of growth on one surface, on the other, or with no selectivity. It was right for 22 of 50 published cases (44%), where always saying “no selectivity” is right for 25. Of the 25 selective cases it got 6 and had 3 backwards, and it called 9 of the other 25 selective. Where all the functionals agreed it was right for 19 of 38. On 24 further cases it got 11, as does that same guess. This tests the slabs, the energies and that rule together, and says nothing of any one energy's accuracy. The simpler comparisons of rates that are given here weren't tested themselves, and neither they nor the methods' agreement should be read as a forecast of whether or where a film grows. Each surface is one small, ideal patch, which is taken to stay as it is. A rate is that of the most reactive site that was found, however scarce, so a face with few such sites can seem as reactive as one with many. Steps, grain boundaries, dirt, later reactions, the precursor's decomposition in the gas and the growth of nuclei are left out, so a ratio of first steps' rates isn't a film's selectivity. This method's transition states missed our check against measurements: r²SCAN+rVV10 put 18 of 19, mostly of small molecules on silicon and metals, lower against the gas than experiments do, and was off by 0.38 eV on average (76% of their mean size, or 3.7 decades in a rate at 250 °C), and rev-vdW-DF2 by 0.30 eV (59%). A second check judged r²SCAN+rVV10's mean errors by pass marks that we fixed beforehand. Its measurements are mostly of small molecules, and its desorptions mostly of weakly bound ones, near 200 K. The 55 free-energy barriers to desorption from metals were 22% off, mostly too high, which passes, but is no better than guessing one value for all (rev-vdW-DF2 was 30% off, mostly too low, and misses). Without Au and Ag r²SCAN+rVV10's error is 32%, which would miss. The 31 on bare oxides and graphite were 18% off, which passes (rev-vdW-DF2 was 29% off, and misses). The 20 prefactors of desorption were 1.5 decades off, mostly too high, which only just passes, but is no better than guessing one value for all. The 16 free-energy barriers to a first reaction on metals were 26% off, mostly too low, which misses (rev-vdW-DF2 was 26% off, mostly too low, and misses). The 14 free-energy barriers to a layer's decomposition on metals were 51% off, mostly too high, which misses, and is no better than guessing one value for all (rev-vdW-DF2 was 50% off, and misses). The worst was four times too high, in a perfect layer that left its fragments no free site, and 3 more layers gave no value. The 10 chances that a precursor reacts at a collision were 4.2 decades off, too high in 8, which misses, and is no better than guessing one value for all (rev-vdW-DF2 was 4.0 decades off, too high in 8, and misses). About half of those references are our estimates from the dose that saturates a face, whereas the calculation is for its best site. The 12 chances that H₂ or CH₄ reacts at a collision with a metal were 1.6 decades off, too high in 12, which passes (rev-vdW-DF2 was 1.0 decades off, too high in 10, and passes). The 43 full layers' densities were 27% off, which misses. On metals the outcome was right for 42 of 43 molecules that react on heating, and 18 of 27 that leave whole, which misses. Another 5 of its slowest cases hadn't ended. No rate was checked for a precursor of Mo, Ru or Hf, on a native oxide, or for any precursor on a layer. Our H-terminated SiGe(100) is taken to keep all its H, but a dimer's loss of H₂ costs only 1.7 eV on average in r²SCAN+rVV10. So a hot face has some bare dimers, whose reactions are left out, and can outweigh those that are given. The SiO₂ slab isn't in its lowest form. The values here count from the slab as it was prepared, unless they say otherwise.", "definitions": "Energies are electronic ones, in eV, with no zero-point term. A binding energy, a top and a reaction energy count from the surface and the molecule apart, and are negative where they lie lower. A reaction's top is its highest saddle, or what stands in for one, and its products may lie higher still. Its barrier is that top above the whole molecule's bound state, as it's given. No barrier was searched between that state and the gas or a path's start, so the desorption barrier is taken as the binding's size. A reaction's values are those of the site where its path was followed, and its product may lie lower at another. A table of the fastest reaction's rates takes each method's own fastest at each temperature. A star marks what is bound to the surface, and ·H a molecule or ligand that has taken up a hydrogen.", "rates": {"about": "Rates are by transition-state theory, from each named method's energies on r²SCAN+rVV10's structures, with a value for each temperature. The spread is the range of the methods' logarithms. rev-vdW-DF2 and optB88-vdW are close kin, so their agreement shows little. Gases are ideal, with their translation, rigid rotation, symmetry number and spin. Calculated vibrations are r²SCAN+rVV10's harmonic ones, of the whole molecule and of the surface's light atoms that it engages. A small imaginary one counts as real, and any under 50 cm⁻¹ is raised to that. Estimated vibrations come from a rule of ours, which turns a gas's rigid motions into soft vibrations and is fitted to calculated ones, so their prefactors are only typical ones. On 919 calculated states, most of them outside that fit, it misses the free energy's thermal part by 12% on average (about 13-fold in a rate at 280 °C), and by far more with bulky ligands, so it's shifted to match a like calculated state where there is one. Every site is taken to cover 0.2 nm², to match the calculated one, to ignore its neighbours and to trap each molecule that strikes it while it's empty. Desorption follows from that by detailed balance. “At once” marks a constant over kT/h, about 10¹³ s⁻¹, where this theory fails and no spread is given. A reaction's rate is how fast an unreacted site is converted for good, if that were its only reaction. A product can fall back until its by-product leaves, or until a further step uses it up, which is assumed to take a second. Only the time that a site spends unreacted is counted, so a rate can exceed that step's. The rate includes the wait for a molecule, so it can't exceed the collisions, and methods that all reach that limit may still differ on the barrier. Tunnelling, other conformers and a weakly bound molecule's free gliding are left out, so the spread isn't the whole error. These are single steps on an ideal face, and not rates of growth.", "celsius": [400, 500, 600], "pressures_Pa": {"precursor": 10}}, "surfaces": {"H-terminated SiGe": {"is": "Si₀.₅Ge₀.₅(100)-(2×1), with one H on each dimer atom", "note": "The alloy is one random arrangement, with each layer half Ge and every dimer Si–Ge, whereas Ge gathers at a real face.", "slab's_band_edges_from_the_vacuum_eV": {"r²SCAN+rVV10": {"highest_filled": -5.06, "lowest_empty": -3.38}, "HSE06-D3(BJ)": {"highest_filled": -5.27, "lowest_empty": -3.2}}}, "SiO₂": {"is": "amorphous SiO₂ with 4.1 OH per nm²", "note": "This is one patch of 1.5 nm² of one glass, whose sites differ from each other and from other patches'. It has strained small rings, and hollows about 5 Å deep.", "slab's_band_edges_from_the_vacuum_eV": {"r²SCAN+rVV10": {"highest_filled": -8.15, "lowest_empty": -1.93}, "HSE06-D3(BJ)": {"highest_filled": -9.09, "lowest_empty": -1.75}}}}, "precursor_on_the_clean_surfaces": {"H-terminated SiGe": {"cell": "1.22 nm², 80 atoms before the gas, 2×2 k-points and 510 eV", "whole_molecule": {"held_by": "no bond or hydrogen bond, going by distances", "shortest_distances_Å": {"its As to the face's H": 2.99}, "binding_energy_eV": {"r²SCAN+rVV10": -0.22, "rev-vdW-DF2": -0.21, "optB88-vdW": -0.28, "HSE06-D3(BJ)": -0.36, "ωB97M-V": -0.3, "spread": "0.15 eV (68%)"}, "vibrations": "calculated", "desorption": {"log10_rate_constant_per_second": {"r²SCAN+rVV10": ["at once", "at once", "at once"], "rev-vdW-DF2": ["at once", "at once", "at once"], "optB88-vdW": [13.1, "at once", "at once"], "HSE06-D3(BJ)": [12.5, 12.7, 12.8], "ωB97M-V": [12.9, 13.0, 13.1]}}}, "fastest_reaction_by_r²SCAN+rVV10_at_500_C": {"equation": "Ge–H* + AsH₃ → Ge–AsH₂* + H₂", "sort": "exchange of its H with the face's Ge–H", "lengths_at_its_top_Å": {"Ge–H, parting": 1.93, "As–H, parting": 1.89, "H–H, forming": 0.9, "As–Ge, forming": 3.04}, "barrier_eV": {"r²SCAN+rVV10": 1.88, "rev-vdW-DF2": 1.66, "optB88-vdW": 1.69, "HSE06-D3(BJ)": 2.0, "ωB97M-V": 2.41, "spread": "0.75 eV (40%)"}, "top_eV": {"r²SCAN+rVV10": 1.66, "rev-vdW-DF2": 1.45, "optB88-vdW": 1.42, "HSE06-D3(BJ)": 1.64, "ωB97M-V": 2.11, "spread": "0.69 eV (42%)"}, "reaction_energy_with_the_by_product_in_the_gas_eV": {"r²SCAN+rVV10": -0.5, "rev-vdW-DF2": -0.55, "optB88-vdW": -0.61, "HSE06-D3(BJ)": -0.61, "ωB97M-V": -0.44, "spread": "0.17 eV (34%)"}, "desorption_barrier_of_the_by_product_eV": {"r²SCAN+rVV10": 0.02, "rev-vdW-DF2": 0.04, "optB88-vdW": 0.05, "HSE06-D3(BJ)": 0.06, "ωB97M-V": 0.05, "spread": "0.04 eV"}, "vibrations": "calculated and estimated", "log10_prefactor_per_second_at_500_C": 12.2}, "log10_rate_of_the_fastest_reaction_per_site_per_second": {"r²SCAN+rVV10": [-10.6, -9.0, -7.7], "rev-vdW-DF2": [-9.1, -7.6, -6.5], "optB88-vdW": [-8.8, -7.4, -6.3], "HSE06-D3(BJ)": [-9.7, -8.5, -7.5], "ωB97M-V": [-12.2, -10.4, -9.2], "spread": [3.4, 3.0, 2.9]}, "other_reactions": [{"equation": "AsH₃ → AsH₂* + H*, opening one of the face's Si–Ge bonds", "r²SCAN+rVV10": {"top_eV": 1.61, "reaction_energy_eV": -0.44}}, {"equation": "Si–H* + AsH₃ → Si–AsH₂* + H₂", "r²SCAN+rVV10": {"top_eV": 1.81, "reaction_energy_with_the_by_product_in_the_gas_eV": -0.41}}]}, "SiO₂": {"cell": "1.45 nm², 101 atoms before the gas, 1×1 k-points and 540 eV", "whole_molecule": {"held_by": "1 hydrogen bond between its As and the face's H", "shortest_distances_Å": {"its As to the face's H": 2.42}, "bader_charge_of_the_bound_molecule_e": 0.06, "binding_energy_eV": {"r²SCAN+rVV10": -0.42, "rev-vdW-DF2": -0.4, "optB88-vdW": -0.5, "HSE06-D3(BJ)": -0.53, "ωB97M-V": -0.43, "spread": "0.13 eV (31%)"}, "vibrations": "calculated", "desorption": {"log10_prefactor_per_second_at_500_C": 14.2, "log10_rate_constant_per_second": {"r²SCAN+rVV10": [12.3, 12.6, 12.7], "rev-vdW-DF2": [12.5, 12.7, 12.9], "optB88-vdW": [11.8, 12.1, 12.3], "HSE06-D3(BJ)": [11.5, 11.8, 12.1], "ωB97M-V": [12.3, 12.6, 12.7], "spread": [1.0, 0.9, 0.8]}}}, "fastest_reaction_by_r²SCAN+rVV10_at_500_C": {"equation": "O–H* + AsH₃ → O–AsH₂* + H₂", "sort": "exchange of its H with the face's O–H", "lengths_at_its_top_Å": {"O–H, parting": 1.68, "As–H, parting": 1.89, "H–H, forming": 0.82, "As–O, forming": 2.27}, "barrier_eV": {"r²SCAN+rVV10": 2.7, "rev-vdW-DF2": 2.47, "optB88-vdW": 2.46, "HSE06-D3(BJ)": 2.79, "ωB97M-V": 2.77, "spread": "0.33 eV (12%)"}, "top_eV": {"r²SCAN+rVV10": 2.28, "rev-vdW-DF2": 2.07, "optB88-vdW": 1.96, "HSE06-D3(BJ)": 2.26, "ωB97M-V": 2.34, "spread": "0.38 eV (17%)"}, "reaction_energy_with_the_by_product_in_the_gas_eV": {"r²SCAN+rVV10": 0.31, "rev-vdW-DF2": 0.24, "optB88-vdW": 0.11, "HSE06-D3(BJ)": 0.31, "ωB97M-V": 0.28, "spread": "0.20 eV (65%)"}, "desorption_barrier_of_the_by_product_eV": {"r²SCAN+rVV10": 0.09, "rev-vdW-DF2": 0.08, "optB88-vdW": 0.1, "HSE06-D3(BJ)": 0.11, "ωB97M-V": 0.09, "spread": "0.03 eV"}, "vibrations": "calculated and estimated", "log10_prefactor_per_second_at_500_C": 12.1}, "log10_rate_of_the_fastest_reaction_per_site_per_second": {"r²SCAN+rVV10": [-16.2, -13.8, -12.0], "rev-vdW-DF2": [-14.6, -12.5, -10.8], "optB88-vdW": [-13.8, -11.8, -10.2], "HSE06-D3(BJ)": [-16.0, -13.7, -11.9], "ωB97M-V": [-16.7, -14.3, -12.4], "spread": [2.9, 2.5, 2.2]}, "other_reactions": [{"equation": "AsH₃ → AsH₂* + H*, with the H going to the face's O, opening one of the face's Si–O bonds", "r²SCAN+rVV10": {"top_eV": 1.81, "reaction_energy_eV": 0.62}, "notes_on_the_results": {"doubts": ["At 500 °C its product mostly falls back."]}}]}}, "comparison": {"about": "These are calculated steps on ideal slabs, and no forecast of whether or where a film grows, even where the methods agree. A rule that we built on such steps called 22 of 50 published cases of selective deposition rightly (44%), where always saying “no selectivity” gets 25. What follows comes from the same states as the rates above. The precursor's uptake is how often an empty site gains it for at least a second. Where the bound molecule stays that long, every collision is assumed to count, less any that a calculated saddle before that state turns back. Otherwise it's the collisions times the chance of its likeliest reaction that leaves its central atom there. It has a range where a product can fall back or carry that atom off, or where the whole molecule, if it ignored its neighbours, would fill most sites but leaves within a second, as the further step that uses that state up takes a second or no time. Where r²SCAN+rVV10 has a by-product leave within that second, its calculated exit is the further step, and gives no range.", "log10_of_the_precursor's_uptake_on_H-terminated SiGe_over_that_on_SiO₂": {"r²SCAN+rVV10": ["1.6 to 5.5", "1.4 to 4.9", "1.3 to 4.3"], "rev-vdW-DF2": ["2.8 to 5.5", "2.5 to 4.8", "2.2 to 4.3"], "optB88-vdW": ["3.1 to 5.0", "2.7 to 4.4", "2.4 to 3.9"], "HSE06-D3(BJ)": ["1.7 to 6.3", "1.3 to 5.2", "0.9 to 4.4"], "ωB97M-V": ["1.1 to 4.4", "0.9 to 3.8", "0.6 to 3.2"], "spread": [2.0, 1.8, 1.8]}, "at_500_C": "By r²SCAN+rVV10, on H-terminated SiGe the precursor is taken up by reacting (Ge–H* + AsH₃ → Ge–AsH₂* + H₂), at about 10^-9 s⁻¹. On H-terminated SiGe every H is taken to stay, but some may leave as H₂ at this temperature, and the uptake at the freed atoms, which is left out, could be far faster and so overturn any lead of the other face's. On SiO₂ the precursor is taken up by reacting (O–H* + AsH₃ → O–AsH₂* + H₂), at under 10^-10 s⁻¹. Its calculated uptake is at least tenfold faster on H-terminated SiGe by r²SCAN+rVV10, rev-vdW-DF2, optB88-vdW and HSE06-D3(BJ), but left undecided between the two by ωB97M-V. It's under 10^-4 s⁻¹ on both by all 5 methods."}, "run_times": {"about": "Measured hours of all the calculations that this pair draws on, most of which other records share. A card is a GPU.", "programs": ["dft", "dft", "PET-MAD-S 1.6.0", "simple-dftd3 1.7"], "r²SCAN+rVV10": {"core_hours": 177.44}, "rev-vdW-DF2": {"core_hours": 6.67}, "optB88-vdW": {"core_hours": 6.82}, "HSE06-D3(BJ)": {"core_hours": 31.75}, "ωB97M-V": {"core_hours": 277.62, "card_hours": 0.01}, "searches, and other runs": {"core_hours": 92.4, "card_hours": 0.11}}}